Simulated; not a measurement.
{"material": "amorphous SiO₂/largely crystalline HfO₂ with an oxide layer of 50% Li and 50% Ti", "family": "dipole layers between amorphous silica and largely crystalline hafnia", "design": {"dopant": "Li", "codopant": "Ti", "share": 50}, "added_cations_1e14_per_cm2": {"Li": 3.63, "Ti": 3.63}, "method": "Learned potentials made this structure. NEP89 quenched the two films, and PET-MAD relaxed them, and then, with every mass set to 25 u, melted the middle of the stack at 5000 K, held it at 3200 K for 4.5 ps, cooled it to 1400 K in 9 ps and then to 100 K, and relaxed it. r²SCAN at 500 eV (PAW, Γ point, dipole correction) then relaxed it for up to 12 steps, towards 0.12 eV/Å. Atoms tagged 0 stayed where the potentials put them, and those tagged 2 moved as one body. The undoped stacks' and crystalline oxides' values were calculated beforehand in the DFT code, with the same PAW files. A threshold shift is the vacuum step of a blank, which is the same stack with a layer of HfO₂, less this stack's.", "check_against_measurements": "This method missed its check: for six elements, differences between mean shifts were 0.32 V off, where 0.25 was allowed and predicting no change gives 0.44. That supports a large change's direction, and not its size. The other quantities are unchecked. No measured shift was compared for Li. Measured with Ti alone, in other stacks: about +0.25 V for 1 nm of its oxide (Maeng et al., Applied Physics Letters 96, 082905, 2010).", "limits": "There is no silicon channel, gate metal or fixed charge, and the layer was put at the interface by hand. The potentials have no explicit long-range electrostatics. PET-MAD's energies favour large dipoles more than r²SCAN's do, so it probably exaggerates differences between layers. The slab's free faces can set its gap. The melt's height is fixed by an assumed volume for each oxide, which the added thickness mostly repeats.", "note": "This is one small glass. Its step scatters from glass to glass by 0.6 to 1.2 V, depending on the layer, so only the mean of many is a prediction. A state's shares are as the DFT code divides it among the atoms, and another division would give other shares.", "zero_of_the_shifts": "The blank only adds HfO₂ to HfO₂, which should shift nothing, yet its vacuum step lies 0.26 ± 0.05 V from that of the stack with no layer, for an unknown cause. So the zero of these shifts is unsure by about that much, and those from the blank were mostly more negative than the measured ones.", "threshold_shift_of_all_cells_V": {"mean": -0.652, "standard_error": 0.075, "cells": 128, "mean_from_the_stack_with_no_layer": -0.387}, "r2SCAN": {"vacuum_step_hafnia_less_silica_eV": -1.1, "slab_gap_eV": 2.986, "highest_filled_state_shares": {"Si": 0.05, "O": 0.93, "Hf": 0.0, "Ti": 0.01, "Li": 0.02}, "lowest_empty_state_shares": {"Si": 0.02, "O": 0.2, "Hf": 0.01, "Ti": 0.77, "Li": 0.0}, "threshold_shift_V": -1.205, "largest_force_left_eV_per_angstrom": 0.068, "dopants": {"Li": {"effective_coordination_number": 2.84, "oxygen_bond_angstrom": 1.923, "share_of_its_oxygens_on_Si": 0.82, "share_of_its_oxygens_on_Hf": 0.27}, "Ti": {"effective_coordination_number": 4.2, "oxygen_bond_angstrom": 1.867, "share_of_its_oxygens_on_Si": 0.68, "share_of_its_oxygens_on_Hf": 0.42}}, "Si_O_Si_bridges": 38, "oxygens_on_one_Si": 20, "O_O_bonds": 0}, "structure_from_the_learned_potentials": {"cell_angstrom": [10.5, 10.5, 28.0], "elements": "Si O Si Si Si O O Si O O Si O O O O O Si O Si O O O O Si O Si Si O O O O Si O O O Si Si Si O O O Si Si Si Si O Si O O O O O O Si O O Si O O O O O O O O O Si O O Si O O Hf Hf O O O O Hf O Hf O O O O O O O Hf O O O O Hf Hf O O O Hf Hf O O Hf Hf O O O Hf O O O O O O O Hf Hf O Hf O O O O O O O O Hf O Hf O Hf Hf O O Hf O Hf O Hf O Hf Hf O O O O Ti O Ti O O O Ti Li O O Li Li Li O Ti", "tags": "000101000001100001110101011000110100001110110110101011000011010011101011212221211122111211212222122122212211221122212211112211121211211221221111111111111111111111", "positions_angstrom": [[4.517, 4.554, 6.074], [3.075, 4.313, 6.767], [4.161, 9.939, 6.091], [10.445, 0.313, 14.541], [8.043, 7.101, 6.156], [3.951, 0.102, 10.119], [4.951, 3.144, 5.417], [3.866, 0.668, 8.572], [1.1, 3.578, 8.434], [8.564, 9.489, 8.522], [5.426, 1.963, 6.434], [9.282, 9.794, 11.004], [7.045, 0.334, 11.97], [9.339, 2.092, 8.162], [1.422, 2.11, 6.326], [8.844, 5.83, 5.56], [1.598, 0.598, 6.907], [5.688, 6.45, 14.779], [1.574, 2.223, 13.007], [7.634, 7.854, 10.286], [9.036, 8.365, 6.218], [2.425, 8.131, 9.915], [6.899, 2.22, 7.0], [9.831, 5.921, 14.207], [2.257, 0.732, 8.385], [6.18, 7.256, 10.628], [8.932, 8.687, 9.855], [7.51, 6.721, 7.654], [4.508, 1.939, 7.788], [8.569, 0.456, 6.265], [3.164, 9.162, 12.248], [1.051, 7.433, 10.528], [5.689, 4.797, 7.18], [9.72, 5.294, 12.67], [2.621, 10.382, 5.871], [6.006, 6.187, 7.953], [9.541, 4.578, 6.275], [8.461, 1.982, 6.78], [5.052, 8.41, 10.606], [5.808, 6.105, 9.548], [10.258, 7.784, 9.591], [9.264, 9.726, 7.055], [5.593, 10.397, 14.868], [4.125, 6.543, 15.312], [1.624, 3.633, 6.881], [1.33, 1.177, 11.896], [8.363, 10.059, 12.355], [5.227, 0.574, 5.619], [6.263, 6.684, 12.137], [0.638, 4.596, 6.016], [1.086, 5.827, 10.796], [5.017, 7.252, 7.232], [1.878, 5.209, 17.29], [3.544, 9.069, 10.701], [9.304, 4.631, 7.909], [4.519, 5.859, 5.082], [5.155, 7.275, 5.605], [0.322, 10.137, 7.1], [9.3, 0.403, 13.397], [3.864, 2.533, 16.286], [6.736, 7.377, 5.222], [3.804, 4.983, 15.519], [4.384, 8.617, 5.184], [4.37, 9.854, 7.73], [0.804, 8.211, 11.909], [9.918, 3.777, 10.399], [0.236, 4.639, 11.566], [8.979, 3.137, 5.759], [4.175, 7.382, 16.746], [10.008, 3.449, 8.794], [1.231, 3.731, 12.469], [0.425, 7.109, 14.226], [3.649, 3.016, 21.397], [1.914, 6.685, 18.754], [8.892, 1.605, 20.912], [3.651, 1.643, 22.872], [1.902, 4.134, 21.095], [5.712, 9.097, 13.888], [0.15, 3.019, 21.393], [7.131, 2.542, 19.374], [5.696, 0.926, 18.94], [3.678, 5.669, 19.007], [5.398, 1.605, 20.911], [3.647, 6.903, 22.842], [0.703, 1.789, 14.472], [0.099, 0.371, 18.821], [8.577, 5.238, 17.544], [1.904, 9.39, 21.083], [5.281, 6.926, 18.576], [6.972, 10.318, 15.804], [7.15, 4.464, 22.916], [8.752, 2.425, 16.914], [3.646, 4.461, 22.918], [0.152, 8.273, 21.364], [5.398, 5.612, 22.481], [8.898, 4.13, 21.101], [7.658, 0.079, 18.706], [3.655, 9.699, 22.902], [8.902, 0.349, 22.489], [0.27, 9.423, 17.486], [5.397, 4.131, 21.105], [0.152, 4.464, 22.91], [7.152, 8.27, 21.368], [3.68, 4.247, 17.502], [0.149, 6.903, 22.835], [5.395, 6.858, 20.889], [3.415, 2.953, 19.129], [9.05, 6.788, 18.806], [5.407, 9.388, 21.086], [1.902, 6.863, 20.885], [1.481, 2.661, 16.978], [9.834, 10.426, 15.973], [7.147, 1.645, 22.873], [0.154, 9.701, 22.902], [0.151, 1.644, 22.862], [8.901, 1.711, 18.816], [3.654, 8.271, 21.365], [7.147, 6.904, 22.844], [7.106, 5.425, 16.165], [5.498, 9.459, 18.022], [6.711, 7.281, 16.946], [8.24, 6.395, 14.563], [8.894, 6.86, 20.886], [7.156, 9.7, 22.907], [1.194, 9.787, 14.296], [0.147, 5.568, 18.892], [1.963, 0.211, 16.977], [1.901, 5.612, 22.474], [5.97, 1.877, 17.232], [7.147, 3.017, 21.398], [0.101, 2.906, 19.16], [7.373, 9.094, 17.344], [8.899, 5.611, 22.476], [3.602, 8.132, 19.204], [7.191, 7.766, 19.272], [5.404, 0.349, 22.49], [1.905, 1.607, 20.91], [0.074, 4.221, 17.254], [8.902, 9.388, 21.084], [1.905, 0.349, 22.487], [3.16, 7.346, 14.314], [1.898, 1.581, 18.718], [3.527, 9.359, 17.406], [4.134, 10.372, 15.633], [2.988, 2.251, 13.863], [5.893, 1.413, 14.345], [1.805, 8.166, 17.294], [6.821, 7.514, 13.635], [3.655, 0.412, 18.813], [1.771, 8.253, 13.51], [5.623, 5.077, 17.584], [10.157, 4.835, 15.379], [6.853, 3.657, 15.231], [2.595, 1.591, 15.623], [0.642, 10.185, 11.399], [8.151, 8.594, 13.027], [9.176, 8.163, 17.284], [4.507, 3.353, 14.623], [6.734, 1.875, 12.791], [5.42, 9.941, 12.103], [0.182, 8.086, 19.266], [7.14, 2.026, 15.95]]}, "structure_after_r2SCAN": {"cell_angstrom": [10.5, 10.5, 28.0], "elements": "Si O Si Si Si O O Si O O Si O O O O O Si O Si O O O O Si O Si Si O O O O Si O O O Si Si Si O O O Si Si Si Si O Si O O O O O O Si O O Si O O O O O O O O O Si O O Si O O Hf Hf O O O O Hf O Hf O O O O O O O Hf O O O O Hf Hf O O O Hf Hf O O Hf Hf O O O Hf O O O O O O O Hf Hf O Hf O O O O O O O O Hf O Hf O Hf Hf O O Hf O Hf O Hf O Hf Hf O O O O Ti O Ti O O O Ti Li O O Li Li Li O Ti", "tags": "000101000001100001110101011000110100001110110110101011000011010011101011212221211122111211212222122122212211221122212211112211121211211221221111111111111111111111", "positions_angstrom": [[4.517, 4.554, 6.074], [3.075, 4.313, 6.767], [4.161, 9.939, 6.091], [10.529, 0.476, 14.436], [8.043, 7.101, 6.156], [4.015, 0.132, 10.105], [4.951, 3.144, 5.417], [3.866, 0.668, 8.572], [1.1, 3.578, 8.434], [8.564, 9.489, 8.522], [5.426, 1.963, 6.434], [9.419, 9.86, 10.936], [7.171, 0.46, 11.818], [9.339, 2.092, 8.162], [1.422, 2.11, 6.326], [8.844, 5.83, 5.56], [1.598, 0.598, 6.907], [5.823, 6.714, 14.785], [1.713, 2.349, 12.922], [7.792, 7.823, 10.286], [9.036, 8.365, 6.218], [2.572, 8.117, 9.853], [6.899, 2.22, 7.0], [9.924, 6.041, 14.134], [2.257, 0.732, 8.385], [6.303, 7.301, 10.608], [9.046, 8.715, 9.834], [7.51, 6.721, 7.654], [4.508, 1.939, 7.788], [8.569, 0.456, 6.265], [3.255, 9.182, 12.184], [1.157, 7.478, 10.445], [5.689, 4.797, 7.18], [9.797, 5.388, 12.61], [2.621, 10.382, 5.871], [6.006, 6.187, 7.953], [9.541, 4.578, 6.275], [8.461, 1.982, 6.78], [5.202, 8.49, 10.548], [5.855, 6.138, 9.559], [10.392, 7.874, 9.485], [9.264, 9.726, 7.055], [5.69, 10.629, 14.742], [4.258, 6.803, 15.294], [1.624, 3.633, 6.881], [1.56, 1.263, 11.831], [8.485, 10.203, 12.256], [5.227, 0.574, 5.619], [6.356, 6.788, 12.136], [0.638, 4.596, 6.016], [1.125, 5.868, 10.678], [5.017, 7.252, 7.232], [2.029, 5.496, 17.269], [3.66, 9.073, 10.654], [9.304, 4.631, 7.909], [4.519, 5.859, 5.082], [5.155, 7.275, 5.605], [0.322, 10.137, 7.1], [9.399, 0.584, 13.278], [3.898, 2.814, 16.291], [6.736, 7.377, 5.222], [3.968, 5.24, 15.525], [4.384, 8.617, 5.184], [4.37, 9.854, 7.73], [0.901, 8.258, 11.819], [9.924, 3.808, 10.389], [0.284, 4.713, 11.496], [8.979, 3.137, 5.759], [4.297, 7.673, 16.704], [10.008, 3.449, 8.794], [1.316, 3.829, 12.361], [0.533, 7.208, 14.136], [3.743, 3.383, 21.328], [2.045, 7.02, 18.7], [8.986, 1.972, 20.843], [3.745, 2.011, 22.803], [1.996, 4.501, 21.026], [5.836, 9.309, 13.79], [0.244, 3.387, 21.324], [7.22, 2.872, 19.296], [5.796, 1.215, 18.899], [3.805, 6.016, 18.977], [5.491, 1.973, 20.842], [3.741, 7.271, 22.774], [0.812, 1.932, 14.35], [0.202, 0.722, 18.741], [8.726, 5.534, 17.504], [1.998, 9.758, 21.014], [5.408, 7.288, 18.54], [7.038, 10.59, 15.716], [7.243, 4.832, 22.847], [8.745, 2.639, 16.82], [3.74, 4.829, 22.848], [0.246, 8.641, 21.294], [5.491, 5.979, 22.412], [8.992, 4.498, 21.032], [7.759, 0.385, 18.654], [3.749, 10.067, 22.832], [8.996, 0.717, 22.42], [0.378, 9.738, 17.434], [5.491, 4.499, 21.036], [0.245, 4.831, 22.841], [7.246, 8.638, 21.299], [3.864, 4.581, 17.503], [0.242, 7.271, 22.766], [5.489, 7.226, 20.82], [3.498, 3.286, 19.081], [9.157, 7.119, 18.742], [5.5, 9.756, 21.017], [1.996, 7.231, 20.816], [1.492, 2.925, 16.905], [9.918, 10.669, 15.886], [7.24, 2.013, 22.804], [0.248, 10.069, 22.832], [0.245, 2.012, 22.794], [8.978, 2.036, 18.744], [3.747, 8.639, 21.296], [7.24, 7.271, 22.775], [7.227, 5.686, 16.157], [5.603, 9.735, 17.96], [6.868, 7.572, 16.903], [8.356, 6.56, 14.497], [8.987, 7.228, 20.817], [7.25, 10.068, 22.838], [1.221, 9.892, 14.185], [0.278, 5.939, 18.846], [2.064, 0.508, 16.898], [1.995, 5.979, 22.405], [6.004, 2.12, 17.176], [7.241, 3.385, 21.329], [0.164, 3.266, 19.084], [7.487, 9.41, 17.269], [8.993, 5.979, 22.407], [3.697, 8.477, 19.141], [7.308, 8.124, 19.215], [5.498, 0.717, 22.421], [1.999, 1.975, 20.841], [0.23, 4.558, 17.242], [8.996, 9.756, 21.015], [1.999, 0.717, 22.418], [3.272, 7.536, 14.28], [2.0, 1.897, 18.647], [3.64, 9.671, 17.314], [4.248, 10.601, 15.53], [3.094, 2.5, 13.821], [5.978, 1.64, 14.193], [1.911, 8.477, 17.224], [6.945, 7.695, 13.588], [3.751, 0.732, 18.728], [1.854, 8.357, 13.443], [5.782, 5.402, 17.615], [10.257, 4.984, 15.319], [6.82, 3.933, 15.239], [2.643, 1.907, 15.58], [0.807, 10.267, 11.354], [8.274, 8.756, 12.962], [9.29, 8.476, 17.221], [4.637, 3.577, 14.613], [6.779, 2.022, 12.589], [5.566, 10.052, 11.97], [0.278, 8.447, 19.201], [7.174, 2.286, 15.88]]}, "run_times": ["melt and quench of 2 cells with the learned potential PET-MAD, 64 runs (162 atoms): 2,114 to 5,623 s each on 4 vCPUs (AMD EPYC, Intel Xeon).", "r²SCAN relaxation, 128 runs (162 atoms): 72 to 1,006 s each on 16 vCPUs (AMD EPYC, Intel Xeon).", "HSE06 single point, 4 runs (162 atoms): 407 to 1,090 s each on 16 vCPUs (AMD EPYC, Intel Xeon)."]}